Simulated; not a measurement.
{"formula": "HfTi5Pt6", "space_group": "Cmmm", "property": "magnetic ground state among collinear orders", "method": {"name": "r²SCAN", "program": "dft", "known_error": "On metals with no moment on V to Ni or in an f shell in our tests, it told rightly whether a magnet has a net moment or is an antiferromagnet in 4 of 7, gave moments to 7 of 18 that have no magnetic order, and made weak magnets' moments several times too large. Its competing phases and elements may have used any of our builds. Put on one zero, their energies agreed within 0.13 meV per atom in nine of ten, but about one magnetic run in fifty ended in another state."}, "notes": ["The moments are spins alone, and a site's is that within a sphere whose radius is about 0.4 of its atom's shortest bond.", "A label such as Ti1 counts that element's sites, in the structure's order.", "The values with spin–orbit coupling rest on a further run, with no atom moved and the spins started along c. All the others leave it out.", "The polarisation is averaged over about 0.1 eV.", "r²SCAN can give a metal moments that are too large, or that the real one lacks, and can choose the wrong order."], "caution": "Some of these results are doubtful; see the notes after them.", "structure": {"cell": {"a": 4.019, "b": 12.06, "c": 7.808}, "sites": [["Hf", "2a", 0, 0, 0], ["Ti", "2d", 0, 0, 0.5], ["Ti", "4i", 0, 0.3247, 0], ["Ti", "4j", 0, 0.3339, 0.5], ["Pt", "4l", 0, 0.5, 0.2529], ["Pt", "8n", 0, 0.1674, 0.2544]], "relaxed_in": "r²SCAN", "starting_structure": "a calculated one from the Alexandria database"}, "values": {"magnetic_order": "ferrimagnetic", "kind_of_order_is_decided_in_this_method": true, "net_moment_μB_per_formula_unit": 0.17, "magnetisation_T": 0.01, "site_moments_μB": {"Hf": -0.15, "Ti1": 0.64, "Ti2": -0.72, "Ti3": 0.59}, "spin_polarisation_at_fermi_level_percent": 7, "with_spin_orbit": {"sizes_of_spin_moments_μB": {"Hf": 0.15, "Ti": {"from": 0.59, "to": 0.74}}, "net_spin_moment_μB_per_formula_unit": 0.1}, "without_it_on_the_same_k_points": {"sizes_of_spin_moments_μB": {"Hf": 0.16, "Ti": {"from": 0.58, "to": 0.73}}, "net_spin_moment_μB_per_formula_unit": 0.08}, "list_of_orders": [{"order": "the ground state's order (spins opposed in none of the Ti2–Ti2 pairs at 2.69 Å, none of the Ti1–Ti3 pairs at 2.83 Å, none of the Ti3–Ti3 pairs at 2.86 Å and all of the Ti2–Ti3 pairs at 3.91 Å)", "energy_meV_per_magnetic_atom": -11.2}, {"order": "spins opposed in none of the Ti2–Ti2 pairs at 2.69 Å, none of the Ti1–Ti3 pairs at 2.83 Å, none of the Ti3–Ti3 pairs at 2.86 Å and half of the Ti2–Ti3 pairs at 3.91 Å", "energy_meV_per_magnetic_atom": -5.6}, {"order": "parallel spins", "energy_meV_per_magnetic_atom": 0}, {"order": "spins opposed in all of the Ti2–Ti2 pairs at 2.69 Å, none of the Ti1–Ti3 pairs at 2.83 Å, none of the Ti3–Ti3 pairs at 2.86 Å and half of the Ti2–Ti3 pairs at 3.91 Å (no moment on Hf)", "energy_meV_per_magnetic_atom": 15.3}]}, "ground_state": {"method": "r²SCAN", "program": "dft", "energy_above_hull_meV_per_atom": 53}, "notes_on_the_results": {"notes": ["By their coarse meshes of k-points, the list's energies can be several meV off.", "Spins are parallel out to 2.85 Å, and opposed in all of the Ti2–Ti3 pairs at 3.91 Å and in none of the Ti3–Ti3 pairs at 4.01 Å.", "This is the lowest state found from 28 collinear starts. The list's distances and energies, per Ti, are from rougher runs with fewer k-points, on the structure relaxed from parallel spins. With the two compared states relaxed and with the full k-points, this state lies 11.0 meV per Ti below parallel spins. The list leaves out further states, from +3.2 up."]}}